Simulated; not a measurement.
{"formula": "CdAlSbS", "space_group": "R3m", "property": "point defect", "of": {"defect": "Sb vacancy"}, "method": {"name": "DD-RSH-CAM supercell at one k-point, with the atoms held where r²SCAN+rVV10 left them after a search in PBEsol, and corrected for its size", "program": "VASP 6.6.1, with our DFT code for the band gap and the permittivities, and pydefect 0.10.1 for the correction", "known_error": "Seven anion vacancies' levels were 0.2 eV from measured ones on average."}, "notes": ["Charges from +3 to +1 were calculated, in a supercell of 48 atoms whose images lie 11.2 Å apart. There, at one mean-value k-point, away from Γ, VASP relaxed seven defect structures with PBEsol, and then, with r²SCAN+rVV10, the best at each charge that the defect held. A relaxation stops, often at its first step in the second functional, once it is predicted to gain under 4 meV more in the first or 8 meV in the second, and that gain is counted. One that runs out of steps may have up to 50 meV left. The size correction (after Kumagai and Oba) uses a static permittivity of 10.4 to 10.7 by axis.", "The remaining notes are on the crystal's structure and ground state.", "Without spin–orbit coupling, a narrow gap in r²SCAN+rVV10 of a compound of Sb, Te, Hg or Tl can be too wide as well as too narrow.", "With spin–orbit coupling a gap in r²SCAN+rVV10 is usually too narrow, so it needn't be nearer the real one than the gap without."], "caution": "Some of these results are doubtful; see the notes after them.", "values": {"host_band_gap_eV": 1.25, "stable_charges": null, "transition_levels": [{"charges": "+3/+1", "above_valence_band_eV": null, "below_conduction_band_eV": null}, {"charges": "+1/0", "above_valence_band_eV": null, "below_conduction_band_eV": null}]}, "structure": {"cell": {"a": 4.267, "c": 20.548}, "sites": [["Cd", "3a", 0, 0, 0], ["Al", "3a", 0, 0, 0.4883], ["Sb", "3a", 0, 0, 0.8657], ["S", "3a", 0, 0, 0.3769]], "relaxed_in": "r²SCAN+rVV10", "starting_structure": "a calculated one, made by putting other elements into a structure from the Materials Project or the Crystallography Open Database and relaxing it with the learned potential PET-OMat"}, "ground_state": {"method": "r²SCAN+rVV10", "program": "our DFT code", "energy_above_hull_meV_per_atom": 36, "magnetic_order": "none"}, "notes_on_the_results": {"notes": ["VASP then ran DD-RSH-CAM on three of the defect's structures and on the perfect cell, with the atoms held. Those are the states that were stable in r²SCAN or might become so, and the hybrid hasn't tested any other charge. The valence-band top is the perfect cell's highest level, moved by r²SCAN's step from its k-point to the true top, and the gap of 1.3 eV is DD-RSH-CAM's by our DFT code. These values leave out spin–orbit coupling, which narrows the ground state's gap by 0.20 eV. DD-RSH-CAM's share of exact exchange falls from 100% at short range to 13% at long range, which is the inverse of the crystal's electronic permittivity, and is half way between at 0.4 Å.", "The study in r²SCAN has these doubts. A separate search, for the crystal's doping limits, found this defect lower, with a formation energy at the valence-band top of 4.38 eV at a charge of −1 and 5.50 eV at −2. So which charges are stable isn't settled, nor is any level or energy that this undercuts. With the Fermi level at the conduction-band bottom, S on Sb's site and a distant vacancy of S together cost 1.3 eV less, so there this vacancy may turn into such a pair. The hybrid ran only on its structures, so a level beside a charge of +1, 0, −1 and −2 isn't settled here either.", "As the Fermi level rises through the gap, the defect's charge seems to go from +3 to +1, then 0. (+3/+1) isn't settled, and came out 0.40 eV above the valence-band top and 0.85 eV below the conduction-band bottom. It takes more than one electron at once (negative U), and there the charge +2 lies 0.29 eV higher. (+1/0) is shallow: no supercell had that charge, and a hydrogen-like model with a calculated band mass of 0.18 free-electron masses binds it by roughly 0.022 eV. No negative state was found to be stable in the gap.", "Counting from the valence-band top, the study from r²SCAN+rVV10's energies, in HSE06's gap of 1.0 eV, has (+1/0) shallow, about 0.022 eV from the conduction-band bottom by a hydrogen-like model. Not all of that study's levels are settled.", "At a charge of +3, its 3 nearest Al (at first 2.62 Å away) move about 0.5 Å outwards, and its nearest Cd (at first 2.76 Å away) moves about 0.75 Å outwards. At a charge of +1, its 3 nearest Al (at first 2.62 Å away) move by up to 0.5 Å outwards and 0.5 Å inwards, and its nearest Cd (at first 2.76 Å away) moves about 0.8 Å outwards.", "No run was made at a charge of 0, so a deeper state there isn't ruled out. No run was made at a negative charge, since the search stops where PBEsol shows no level of the defect's own for more electrons, so such a state isn't ruled out."]}, "run_times": {"this_property": ["Our DFT code, r²SCAN DFPT permittivity and Born charges with their ground state (4 atoms, 392 k-points, further k-points of its own for the field's response): 1.9 min on 4 vCPUs (Intel Xeon 6975P-C).", "Our DFT code, RPA@r²SCAN dielectric matrix at one q-point with its ground state (4 atoms, 4 k-points, 969 empty bands, 150 eV screening cutoff): 6 s on 16 vCPUs (AMD EPYC).", "Our DFT code, DD-RSH-CAM single point (4 atoms, 196 k-points): 35 s on 16 vCPUs (AMD EPYC).", "Our DFT code, DD-RSH-CAM's screened stand-in single point with band energies (4 atoms, 196 k-points, bands at 1 k-point): 48 s on 16 vCPUs (AMD EPYC).", "Our DFT code, r²SCAN single point, 2 runs (4 atoms): 5 s (108 k-points) and 8 s (392 k-points) on 4 vCPUs.", "Our DFT code, r²SCAN single point with band energies, 4 runs (4 atoms, 242 k-points): from 4 s (bands at 12 k-points) to 12 s (bands at 150 k-points) on 4 vCPUs, summing to 28 s.", "Our DFT code, HSE06 single point with band energies (4 atoms, 196 k-points, bands at 1 k-point): 20 s on 16 vCPUs (AMD EPYC 9R45).", "Our DFT code, r²SCAN single point with band energies (4 atoms, 196 k-points, bands at 4 k-points): 3 s on 4 vCPUs (Intel Xeon 6975P-C).", "Our DFT code, r²SCAN DFPT Γ-point phonons, permittivity and Born charges with their ground state (4 atoms, 392 k-points, further k-points of its own for the field's response): 3.9 min on 4 vCPUs (Intel Xeon Platinum 8259CL).", "pydefect, finite-size charge corrections, 15 runs: 2 to 4 s each on 4 vCPUs (AMD EPYC), summing to 38 s.", "Its runs, timed or not, include those on the perfect crystal, and the semilocal search for the defect's structures."]}}